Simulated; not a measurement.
{"formula": "Sc4Zr5", "space_group": "I4/mmm", "property": "relaxed structure and formation energy", "method": {"name": "r²SCAN", "program": "dft", "known_error": "On alloys and other crystals with few anions or none in our tests, it missed measured formation enthalpies by 0.05 eV per atom and volumes by 1.5% on average. Its competing phases and elements may have used any of our builds. Put on one zero, their energies agreed within 0.13 meV per atom in nine of ten, but about one magnetic run in fifty ended in another state."}, "notes": ["A learned potential took the relaxation's first steps, and DFT finished it. No distortion of lower symmetry was looked for, except any that an order of spins or orbitals brings, so the crystal may be unstable against one.", "The hull is built from a list of measured and predicted phases of these elements, in the same method. Most of those were relaxed by a learned potential and then loosely by DFT, which in a few left the potential's cell as it was.", "In our tests the cohesive energies of 22 transition metals missed by 0.4 eV per atom on average, and a compound carries its elements' errors in proportion.", "The states at the Fermi level are averaged over about 0.1 eV.", "A label such as Zr1 counts that element's sites, in the structure's order.", "The formation energy is relative to hcp Sc (ferromagnetic in r²SCAN, unlike the real metal; the moments lower that metal by about 40 meV per Sc atom) and ω-Zr (lower in r²SCAN than its usual form)."], "structure": {"cell": {"a": 9.742, "c": 4.489}, "sites": [["Sc", "8h", 0.3335, 0.3335, 0], ["Zr", "2a", 0, 0, 0], ["Zr", "8i", 0.3373, 0, 0]], "relaxed_in": "r²SCAN", "before_relaxation": {"source": "a calculated one from the Alexandria database", "space_group": "I4/mmm", "cell": {"a": 9.659, "c": 4.518}, "sites": [["Sc", "8h", 0.3332, 0.3332, 0], ["Zr", "2a", 0, 0, 0], ["Zr", "8i", 0.3366, 0, 0]]}}, "values": {"formation_energy_eV_per_atom": 0.065, "energy_above_hull_meV_per_atom": 78, "cohesive_energy_eV_per_atom": 4.89, "band_gap_eV": 0.0, "states_at_fermi_level_per_eV_per_atom": 1.35, "unenhanced_sommerfeld_coefficient_mJ_per_K2_per_mol_of_atoms": 3.18, "density_g_per_cm3": 4.96, "volume_Å3_per_atom": 23.67, "magnetic_order": "none", "dimensions_of_bonding": 3, "is_polar": false, "nearest_neighbours_Å": {"Zr–Zr": 3.17, "Sc–Zr": 3.21}, "neighbours": {"Sc": "8 Zr (2 at 3.21, 4 at 3.23 and 2 at 3.25 Å) and 4 Sc (2 at 3.21 and 2 at 3.24 Å) [cuboctahedron]", "Zr1": "8 Sc at 3.21 Å and 4 Zr at 3.29 Å [cuboctahedron]", "Zr2": "6 Zr (5 at 3.17 and 1 at 3.29 Å) and 6 Sc (4 at 3.23 and 2 at 3.25 Å) [cuboctahedron]"}, "lowest_mixture_of_other_formulas": [{"formula": "ScZr8", "space_group": "P6/mmm", "share_of_atoms": 0.625, "formation_energy_eV_per_atom": -0.02, "structure_is_by_analogy": true}, {"formula": "Sc", "share_of_atoms": 0.375}], "energy_above_that_mixture_meV_per_atom": 78}, "notes_on_the_results": {"notes": ["Another structure of this formula, one from Alexandria in space group I4/mmm too but with its atoms arranged differently, lies 10 meV per atom below the crystal. That structure has a formation energy of 0.055 eV per atom and 23.8 Å³ per atom, and is listed with 9 atoms in its primitive cell. On its own mesh of k-points, that structure's gap is zero in r²SCAN.", "No lower state came from starting with parallel or opposed spins."]}, "run_times": {"relaxation_and_ground_state": ["The learned potential PET-MAD, first guess at the structure, which DFT may not use (9 atoms): 11 s on 4 vCPUs (AMD EPYC).", "r²SCAN single point, 13 runs: from 10 s (9 atoms, 192 k-points, light settings) to 44 s (18 atoms, 80 k-points, spin-polarised, light settings) on 4 vCPUs (Intel Xeon), summing to 5.2 min.", "r²SCAN single point, 3 runs (spin-polarised, light settings): from 12 s (18 atoms, 80 k-points) to 39 s (18 atoms, 96 k-points) on 16 vCPUs, summing to 76 s.", "r²SCAN relaxation (9 atoms, 180 k-points, 7 steps): 35 s on 4 vCPUs (Intel Xeon).", "r²SCAN single point with band energies (9 atoms, 192 k-points, bands at 129 k-points): 9 s on 16 vCPUs (Intel Xeon).", "Together these used 46 vCPU-minutes."]}}